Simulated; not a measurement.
{"formula": "La2AgSn2", "space_group": "C2/m", "property": "orbital make-up of the electronic states", "method": {"name": "r²SCAN, with Löwdin's projections of the states", "program": "our DFT code", "known_error": "In our tests on 61 crystals, our DFT code and VASP agreed within 0.05 eV on a centre and 1 point on a share nine times in ten, but another choice of orbitals often changes a share by 10 to 60% of itself, and typically moves a centre by 0.1 eV, or by 0.3 for an early metal's d and 0.7 for a metal's p."}, "notes": ["Our DFT code projects the states on free atoms' orbitals, made orthogonal by Löwdin's method, and our own script averages over energy, so counts and shares are approximate.", "A shell's centre is the mean energy of the middle 80% of its filled states, over all its element's atoms, and its marks are the means around their 10% and 90% points. Its count includes its share of the bonds, so a formally empty shell has one too.", "Energies are from the Fermi level, and states are counted down to −12 eV, or −17 for La 5d, Sn 5s and Sn 5p. A shell may have gaps between its marks, so its centre is a mean and needn't be a level. Weight in a distant band can pull a mark far out, and the centre too.", "Densities of states are of both spins, and are converged to about 5%, except beside narrow peaks and in dips. Those at the Fermi level are averaged over about 0.1 eV, so beside a steep edge they take in its tail.", "The rest of the states lies in shells that aren't named, such as most elements' outer s, or in no orbital, as between the atoms. Most metals' empty p shells aren't projected on, so their neighbours' counts and shares take in part of that weight.", "The d shell of La is wide enough to take in part of the neighbours' states, so its weight in the filled states and at the Fermi level can be too high.", "The f shell of La is empty in the free atom, so its count is mixed in from other states, and its weight in the filled states and at the Fermi level depends much on the projection.", "These states are calculated without spin–orbit coupling, which would split Sn 5p.", "The remaining notes are on the crystal's structure and ground state.", "r²SCAN can give a metal moments that are too large, or that the real one lacks, and can choose the wrong order."], "caution": "The crystal's structure or ground state is in some doubt; see the notes after the results.", "structure": {"cell": {"a": 11.737, "b": 4.807, "c": 11.521, "beta": 117.92}, "sites": [["La", "4i", 0.0138, 0, 0.3322], ["La", "4i", 0.1859, 0, 0.1014], ["Ag", "4i", 0.2774, 0, 0.6497], ["Sn", "4i", 0.3583, 0, 0.4319], ["Sn", "4i", 0.4808, 0, 0.1189]], "relaxed_in": "r²SCAN", "starting_structure": "a calculated one from the Alexandria database"}, "values": {"filled_shells": {"La 5d": {"electrons_per_atom": 2.1, "centre_eV": -1.96, "lower_mark_eV": -6.3, "upper_mark_eV": -0.4}, "La 4f": {"electrons_per_atom": 0.1, "centre_eV": -1.47, "lower_mark_eV": -4.7, "upper_mark_eV": -0.3}, "Ag 4d": {"electrons_per_atom": 9.7, "centre_eV": -5.25, "lower_mark_eV": -5.7, "upper_mark_eV": -4.6}, "Sn 5s": {"electrons_per_atom": 1.4, "centre_eV": -7.56, "lower_mark_eV": -8.8, "upper_mark_eV": -4.0}, "Sn 5p": {"electrons_per_atom": 3.0, "centre_eV": -2.23, "lower_mark_eV": -5.0, "upper_mark_eV": -0.9}}, "states_at_the_fermi_level_per_eV_per_atom": 0.36, "mean_states_per_eV_per_atom_in_ranges_from_the_fermi_level": {"−1.5 to 0 eV": 0.59, "−0.3 to 0 eV": 0.26, "0 to 0.3 eV": 0.7, "0 to 1.5 eV": 0.87}, "shares_at_the_fermi_level_percent": {"La 5d": 63, "Sn 5p": 20, "La 4f": 7, "Ag 4d": 2, "Sn 5s": 2, "the rest": 7}, "states_at_the_fermi_level_per_eV_per_atom_of_its_element": {"La 5d": 0.56, "La 4f": 0.062, "Ag 4d": 0.037, "Sn 5s": 0.015, "Sn 5p": 0.18}}, "ground_state": {"method": "r²SCAN", "program": "our DFT code", "energy_above_hull_meV_per_atom": 34, "magnetic_order": "antiferromagnetic", "kind_of_order_is_decided_in_this_method": false}, "notes_on_the_results": {"notes": ["Within 1.5 eV of the Fermi level the density of states, per eV and atom and averaged over about 0.1 eV, is highest (2.27) at the upper end of that range. Within 1.5 eV of the Fermi level it is lowest (0.25) at −0.15 eV.", "The remaining notes are on the crystal's structure and ground state.", "The magnetic order is undecided, since the lowest states are too close to rank with confidence."]}, "run_times": {"this_property": ["Our DFT code, r²SCAN single point with density of states (20 atoms, 192 k-points, 900-point k-mesh for the density of states, spin-polarised): 5.0 min on 16 vCPUs (AMD EPYC)."]}}